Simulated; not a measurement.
{"formula": "TlPdGaF6", "space_group": "P312", "property": "magnetic ground state among collinear orders", "method": {"name": "r²SCAN", "program": "dft", "known_error": "On insulators without a U in our tests, it told rightly whether a magnet has a net moment or is an antiferromagnet in 124 of 135, missed measured ordered moments by 0.4 μB on average, and gave an order to 9 of 22 that really have none. Its competing phases and elements may have used any of our builds. Put on one zero, their energies agreed within 0.13 meV per atom in nine of ten, but about one magnetic run in fifty ended in another state."}, "notes": ["The moments are spins alone, and a site's is that within a sphere whose radius is about 0.4 of its atom's shortest bond.", "The values with spin–orbit coupling rest on a further run, with no atom moved and the spins started along c. All the others leave it out."], "caution": "Some of these results are doubtful; see the notes after them.", "values": {"magnetic_order": "antiferromagnetic", "kind_of_order_is_decided_in_this_method": true, "net_moment_μB_per_formula_unit": 0.0, "site_moments_μB": {"Pd": [1.43, -1.43], "F": [0.07, -0.07]}, "with_spin_orbit": {"sizes_of_spin_moments_μB": {"Pd": 1.42}}, "without_it_on_the_same_k_points": {"sizes_of_spin_moments_μB": {"Pd": 1.43}}, "list_of_orders": [{"order": "the ground state's order (spins opposed in 2/3 of the Pd–Pd pairs at 5.48 Å and all at 5.93 Å)", "energy_meV_per_magnetic_atom": -0.8}, {"order": "spins opposed in 2/3 of the Pd–Pd pairs at 5.48 Å and none at 5.93 Å", "energy_meV_per_magnetic_atom": -0.7}, {"order": "spins opposed in none of the Pd–Pd pairs at 5.48 Å and all at 5.93 Å", "energy_meV_per_magnetic_atom": -0.2}, {"order": "parallel spins", "energy_meV_per_magnetic_atom": 0}]}, "structure": {"cell": {"a": 5.483, "c": 5.925}, "sites": [["Tl", "1a", 0, 0, 0], ["Pd", "1d", "1/3", "2/3", 0.5], ["Ga", "1f", "2/3", "1/3", 0.5], ["F", "6l", 0.3895, 0.0382, 0.6814]], "relaxed_in": "r²SCAN", "starting_structure": "a calculated one from the Alexandria database"}, "ground_state": {"method": "r²SCAN", "program": "dft", "energy_above_hull_meV_per_atom": 35}, "notes_on_the_results": {"notes": ["By their coarse meshes of k-points, the list's energies can be several meV off.", "The lowest orders that were compared lie within 1 meV per magnetic atom of each other, so in this method the crystal would order only below about 10 K, if at all, unless other pairs of spins couple more strongly.", "Spins are opposed in 2/3 of the Pd–Pd pairs at 5.48 Å and in all at 5.93 Å. The spins form alternating (101) layers, 3.7 Å apart.", "This is the lowest state found from five collinear starts. The list's distances and energies, per Pd, are from rougher runs with fewer k-points, on the structure relaxed from parallel spins. With the full k-points, and relaxed only where that promised a gain, this state lies 0.8 meV per Pd below parallel spins. Relaxing this order promised next to no gain, so its structure is the one to which the parallel start relaxed. The list leaves out the state without moments, which lies at +1214.", "Without a U, the gap in r²SCAN of a compound with moments on an open d shell can be several times too narrow."]}}